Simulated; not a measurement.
{"step": "Rh(CH2CHCHCH2)* → Rh(CH2CHCHCH)* + H*", "face": "Rh(111)", "about": "Part of a network of reactions for the thermal atomic layer deposition of Rh on itself. The slab was cut from the crystal at rev-vdW-DF2's lattice (a = 3.811 Å), and is 6.6 Å thick, with its lowest 50% of atoms held. In rev-vdW-DF2's tests of this slab with Cl, CO and an adatom, a finer k-mesh than the energies' moved an energy of adsorption by up to 0.01 eV (0.6%), a wider cell (where the site was the same) by 0.04 eV (2.1%), and more held layers by 0.06 eV (3.0%), where the percentages are of those energies' mean size. The clean slab has no moment in rev-vdW-DF2, but r²SCAN+rVV10 has a magnetic state that is 3 meV an atom lower, which isn't used.", "method": "Plane-wave PAW DFT in our DFT code. rev-vdW-DF2 made the structures and vibrations, from starts that learned potentials proposed, and r²SCAN+rVV10, optB88-vdW and RPBE are single points on those structures. optB88-vdW is close kin to rev-vdW-DF2, so their agreement shows little, and RPBE has no dispersion, so it binds large fragments too weakly. A star marks what is adsorbed. Each fragment is alone in its cell on a clean face, where a film that grows is crowded and rough. Energies are electronic, with no zero-point energy unless they say so. The slab is Rh64, with its lowest 32 atoms held, in a cell of 1.01 nm² by 25 Å, with a dipole correction. Its k-mesh is 2×2 shifted for structures and 3×3 shifted for energies, which are extrapolated from a Gaussian smearing of 0.2 eV. Each energy had a search for lower electronic states. rev-vdW-DF2's also tested for a magnet, and the other methods have spin only where it found one. Wavenumbers are with the slab held still, so by the reduced mass the stretch of a bond to one of its atoms is too low, by up to about half where that atom is much the lighter. Reactants and products are each at their lowest found, and apart, from runs that aren't among those timed here. Atoms count as bonded within 1.22 times the sum of their covalent radii plus 0.1 Å, and hollows of different stacking aren't told apart.", "search": "The learned potential PET-MAD began 18 scans and 40 guesses with the bonds half made, and refined the lowest, which it also tried at 24 other places. Another learned potential climbed from 32 copies of the lowest tops. DFT tried 4 of the lowest paths, and a lower one may exist. Moves between sites and conformers are taken to be faster than the step. One calculator jumped between all these structures, which is the likely cause of any warning on its trajectory's energy.", "known_errors": ["Against 15 barriers of small molecules on Ru, Rh, Ir and NiAl, derived from measurements (three are those of functionals that match molecular beams, one of them RPBE), the mean absolute error was 0.41 eV (46% of the mean size) in rev-vdW-DF2, 0.50 (55%) in r²SCAN+rVV10, 0.35 (39%) in optB88-vdW and 0.16 (18%) in RPBE. On average rev-vdW-DF2 put the 7 from the gas 0.56 eV (77%) too low, the 5 splittings on the surface 0.29 eV (31%) too low and the 3 recombinations 0.28 eV (22%) too high. In rev-vdW-DF2, 29 differences between them of over 0.2 eV (0.87 on average) were 58% off, and 86% had the right sign. So rev-vdW-DF2 missed our pass mark (0.2 eV and 25%, with differences under 50% off and 85% right in sign). RPBE met it. Trends between faces are barely tested. No measured case had a halogen, a precursor or a large ligand, or was on Mo or a silicide.", "In all 26 whole reactions that were checked against tabulated enthalpies (of metal halides, carbonyls and RuO₄), all four methods put the way from the gaseous precursor to the film too far uphill, by a mean 1.6 to 1.9 eV a molecule (47% to 57% of the mean size). Their spread doesn't show this error, and how it's shared among the steps is unknown.", "A random 162 steps were searched again on PET-MAD alone, about three times as hard and from another seed. In rev-vdW-DF2 its top was over 0.1 eV lower (about 14% of a typical barrier) in 24, and that much higher in 11. Only 10 of the lower ones were converged saddles that lead to the products, and those were at most 0.5 eV lower.", "As a test of the program alone, VASP made r²SCAN+rVV10 single points on the same structures for 1099 steps of smaller fragments without spin. Its barriers differed from our DFT code's by a mean 0.004 eV (0.6% of their mean size), and by at most 0.03."], "outcome": "The top is a saddle that was converged on DFT's forces, with a negative curvature along its mode. DFT relaxations from its two sides gave the structures before and after it. Those could stop at 0.05 eV/Å, so either may be a shelf and no true minimum.", "top_above_the_reactants_eV": {"rev-vdW-DF2": 0.44, "r²SCAN+rVV10": 0.39, "optB88-vdW": 0.59, "RPBE": 0.63, "range": "0.24 eV, 47% of their mean size (0.20 eV without RPBE)"}, "reaction_energy_eV": {"rev-vdW-DF2": -0.21, "r²SCAN+rVV10": -0.3, "optB88-vdW": -0.1, "RPBE": 0.11, "range": "0.41 eV, 228% of their mean size (0.20 eV without RPBE)", "signs": "differ, but only by RPBE's"}, "rates": {"about": "By transition-state theory, at kT/h over the highest in free energy of the top and the two sides, with no tunnelling, diffusion or count of equivalent paths. Where two fragments meet, a constant is per site, and is to be multiplied by both coverages. The adsorbate's atoms vibrate harmonically on a rigid slab, with imaginary modes and those under 50 cm⁻¹ raised to that, which understates the entropy of what is loosely bound.", "°C": [200, 300, 400], "forward": {"rev-vdW-DF2_zero_point_change_to_the_top_eV": -0.18, "rev-vdW-DF2_prefactor_over_the_top_at_300_°C_per_s": "1.8e+12", "log10_rate_constant_per_s": {"rev-vdW-DF2": [9.5, 10.0, 10.4], "r²SCAN+rVV10": [10.0, 10.5, 10.8], "optB88-vdW": [7.9, 8.7, 9.3], "RPBE": [7.4, 8.3, 8.9], "range": [2.6, 2.2, 1.9], "range_without_RPBE": [2.1, 1.8, 1.5]}}, "backward": {"rev-vdW-DF2_zero_point_change_to_the_top_eV": -0.03, "rev-vdW-DF2_prefactor_over_the_top_at_300_°C_per_s": "1.5e+13", "log10_rate_constant_per_s": {"rev-vdW-DF2": [6.4, 7.7, 8.5], "r²SCAN+rVV10": [6.1, 7.4, 8.3], "optB88-vdW": [6.0, 7.3, 8.2], "RPBE": [7.8, 8.8, 9.5], "range": [1.8, 1.5, 1.3], "range_without_RPBE": [0.4, 0.4, 0.3]}}}, "in_rev-vdW-DF2": {"apart": {"Rh(CH2CHCHCH2)*": "Rh to 3 Rh; C to 1 Rh (×2)", "Rh(CH2CHCHCH)*": "Rh to 3 Rh; C to 1 Rh (×4)", "H*": "H to 3 Rh"}, "along_the_path": {"before": {"eV_against_the_top_on_the_structures_mesh": -0.41, "parting_C2–H4_Å": 1.11, "bonded": "Rh to 3 Rh; C to 3 Rh; C to 1 Rh"}, "top": {"eV_against_the_top_on_the_structures_mesh": 0.0, "parting_C2–H4_Å": 1.6, "bonded": "Rh to 3 Rh; C to 3 Rh; H to 1 Rh; C to 1 Rh"}, "after": {"eV_against_the_top_on_the_structures_mesh": -0.53, "parting_C2–H4_Å": 3.08, "bonded": "Rh to 3 Rh; C to 3 Rh; H to 1 Rh; H to 3 Rh; C to 1 Rh"}}, "at_the_top": {"bonds_to_the_slab_Å": {"Rh1–Rh(s)": [2.43, 2.55, 2.58], "C2–Rh(s)": [2.04, 2.14, 2.29], "H4–Rh(s)": [1.62], "C5–Rh(s)": [2.19]}, "own_bonds_Å": {"C2–C5": 1.44, "Rh1–C7": 2.14, "C5–C7": 1.47, "Rh1–C9": 2.11, "C7–C9": 1.42}, "bader_charge_e": -0.13, "bader_charges_e": {"Rh1": 0.16, "C2": -0.27, "C5": -0.05, "C7": -0.06, "C9": -0.13}, "work_function_eV": {"clean": 5.43, "with_it": 4.55}, "d_band_centre_of_the_bonded_atoms_when_clean_eV": -1.77, "largest_move_of_a_slab_atom_Å": 0.18, "wavenumbers_cm-1": "803i 73 89 116 168 198 248 315 360 404 454 473 500 580 666 783 848 861 883 893 1048 1140 1169 1188 1269 1382 1448 1856 2528 2998 3000 3007 3085", "structure_Å": "Rh1 0.00 0.00 1.94; C2 -1.59 -3.76 1.56; H3 -1.68 -4.84 1.94; H4 -3.07 -3.18 1.79; C5 -0.62 -2.97 2.27; H6 0.18 -3.53 2.78; C7 -0.94 -1.67 2.88; H8 -2.01 -1.43 2.89; C9 -0.08 -1.01 3.79; H10 -0.50 -0.33 4.53; H11 0.89 -1.45 4.05; Rh(s) 1.25 -0.78 0.01; Rh(s) -0.19 1.66 0.02; Rh(s) -1.56 -0.70 0.00; Rh(s) -2.92 -3.07 0.17; Rh(s) -1.53 -5.46 0.03; Rh(s) -0.15 -3.07 0.14"}}, "run_times": ["a search for a fragment's poses with the learned potential PET-MAD (75 atoms): 556 s on 16 vCPUs (AMD EPYC).", "a search for a step's saddles with the learned potential PET-MAD (75 atoms): 726 s on 16 vCPUs (Intel Xeon).", "rev-vdW-DF2 search for a saddle and its ends in our DFT code, with the learned potential PET-MAD choosing the steps, 2 runs (75 atoms): 702 to 1,055 s each on 16 vCPUs (AMD EPYC, Intel Xeon).", "rev-vdW-DF2 relaxation of a slab in our DFT code (64 atoms): 27 s on 16 vCPUs (AMD EPYC).", "rev-vdW-DF2 single point on a slab in our DFT code, with a search for lower electronic states, 3 runs (64 to 75 atoms): 18 to 1,060 s each on 16 vCPUs (AMD EPYC, Intel Xeon).", "r²SCAN+rVV10 single point on a slab in our DFT code, with a search for lower electronic states, 2 runs (64 to 75 atoms): 101 to 194 s each on 16 vCPUs (AMD EPYC).", "optB88-vdW single point on a slab in our DFT code, with a search for lower electronic states, 2 runs (64 to 75 atoms): 40 to 49 s each on 16 vCPUs (AMD EPYC).", "RPBE single point on a slab in our DFT code, with a search for lower electronic states, 2 runs (64 to 75 atoms): 29 to 190 s each on 16 vCPUs (AMD EPYC, Intel Xeon).", "searches for saddles and their ends with a learned potential, and not DFT (75 atoms): 5 s on one shared H100.", "rev-vdW-DF2 force constants of an adsorbate by finite differences in our DFT code, 2 runs (75 atoms): 553 to 783 s each on 16 vCPUs (AMD EPYC, Intel Xeon)."]}